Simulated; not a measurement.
{"formula": "La12Fe5C15", "space_group": "P-62m", "property": "electric field gradients and quadrupole couplings", "method": {"name": "r²SCAN", "program": "dft", "known_error": "In our tests on 74 crystals, none a known magnet or with a U, 83 quadrupole couplings lay typically 10% from the measured ones, but small ones can be far off, and in four salts with nearly degenerate d orbitals Fe's Mössbauer splittings were mostly 1.6 to 3 times too large."}, "notes": ["The gradients are for atoms at rest. Vzz is the tensor's principal value of largest size. A coupling is the size of eQVzz/h, for the isotope's tabulated quadrupole moment Q (Stone, IAEA, INDC(NDS)-0833, 2021). A site's number counts its element's sites in the structure's order.", "The remaining notes are on the crystal's structure and ground state.", "r²SCAN puts the magnetic metals Cr, Fe and Co too low in energy beside many of their compounds, so one that has been made can seem unstable, most of all where that element is among its competing phases.", "r²SCAN can give a metal moments that are too large, or that the real one lacks, and can choose the wrong order."], "caution": "Some of these results are doubtful; see the notes after them.", "values": {"sites": {"La1": {"Vzz_1e21_V_per_m2": -18.5, "asymmetry": 0.13, "Vzz_axis": "along c (towards a neighbouring C)", "isotope": "139La", "quadrupole_coupling_size_MHz": 92.2, "highest_NQR_line_MHz": 19.7}, "La2": {"Vzz_1e21_V_per_m2": 7.56, "asymmetry": 0.91, "isotope": "139La", "quadrupole_coupling_size_MHz": 37.7, "highest_NQR_line_MHz": 7.35}, "La3": {"Vzz_1e21_V_per_m2": 24.2, "asymmetry": 0.14, "Vzz_axis": "at right angles to c", "isotope": "139La", "quadrupole_coupling_size_MHz": 120, "highest_NQR_line_MHz": 25.8}, "Fe1": {"Vzz_1e21_V_per_m2": 2.31, "asymmetry": 0.1}, "Fe2": {"Vzz_1e21_V_per_m2": -5.84, "asymmetry": 0.89}, "C1": {"Vzz_1e21_V_per_m2": 1.06, "asymmetry": 0.76}, "C2": {"Vzz_1e21_V_per_m2": -2.8, "asymmetry": 0.29}, "C3": {"Vzz_1e21_V_per_m2": -4.08, "asymmetry": 0.29}, "C4": {"Vzz_1e21_V_per_m2": -1.58, "asymmetry": 0.33}}}, "structure": {"cell": {"a": 10.88, "c": 5.481}, "sites": [["La", "3f", 0.2121, 0, 0], ["La", "3f", 0.5772, 0, 0], ["La", "6k", 0.1857, 0.4582, 0.5], ["Fe", "2c", "1/3", "2/3", 0], ["Fe", "3g", 0.8475, 0, 0.5], ["C", "3g", 0.1901, 0, 0.5], ["C", "3g", 0.5609, 0, 0.5], ["C", "3g", 0.6837, 0, 0.5], ["C", "6j", 0.193, 0.4848, 0]], "relaxed_in": "r²SCAN", "starting_structure": "a guess, made by putting other elements into a known structure and scaling its cell"}, "ground_state": {"method": "r²SCAN", "program": "dft", "energy_above_hull_meV_per_atom": 6, "magnetic_order": "antiferromagnetic", "kind_of_order_is_decided_in_this_method": false}, "notes_on_the_results": {"notes": ["At Fe1, Fe2, C1, C2, C3 and C4, a coarser mesh of k-points may change the gradient by up to a quarter, or by 0.04 × 10²¹ V/m² where it is small.", "The gradients are those of the magnetic state, whose order, uneven filling of the orbitals or slight distortion can give a site a gradient or an asymmetry that the structure's symmetry forbids. Where it makes a site's atoms differ, the largest is given. Vzz runs from −18.5 to −17.3 at La1, from ±6.84 to 7.56 at La2, from +22.7 to +24.2 at La3, from +2.04 to +2.31 at Fe1, from −5.84 to +5.47 at Fe2, from −0.74 to +1.06 at C1, from −2.80 to −2.68 at C2 and from −1.58 to −1.38 at C4. An NQR line leaves out the hyperfine field of that order, which would split it.", "Where the asymmetry is near 1, Vzz's sign and axis say little.", "The remaining notes are on the crystal's structure and ground state.", "The magnetic order is undecided, since the lowest states are too close to rank with confidence.", "A non-collinear magnetic order, of which none was calculated, is likely to be lower.", "In its magnetic order, a distortion shifts atoms by up to 0.02 Å, which is averaged out in the structure that is given."]}, "run_times": {"this_property": ["r²SCAN single point with electric field gradients, 2 runs (64 atoms, spin-polarised): 17 min (60 k-points) and 50 min (100 k-points) on 16 vCPUs (Intel Xeon)."]}}